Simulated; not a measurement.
{"film": "amorphous In–Ga oxide (In:Ga = 1:2)", "defect": "one added H", "method": "Plane-wave PAW DFT in VASP 6.6.1, with the potentials In_d, Ga_d_GW, Zn, O and H, at 450 eV, in a periodic amorphous cell of about 72 metal atoms, made self-consistent at the one k-point (¼, ¼, ¼). Each run begins with a rough one in PBEsol, which in a charged cell gives a BRMIX warning, as it starts from neutral atoms. Every run is a single point at a structure that r²SCAN relaxed in our DFT code, in a cell that a learned potential had quenched. A defect's structure is a minimum from a search about one site. It needn't be the lowest there, nor its charge the stable one. The cell has one defect for about 100 O, and a uniform background cancels any charge. Its O are matched to the perfect film's by the least movement, which also names any vacant site, and a distance from the defect is from the nearest of that site and its H. r²SCAN and LAK are meta-GGAs, and HSE06 is a screened hybrid. A shift is a core electron's binding energy, as XPS sees it, less its element's mean in the perfect cell. An initial-state shift has no hole, and is that of the depth of r²SCAN's 1s level, for the metals too. A shift with the hole comes from the cost in total energy of taking an electron from one atom's O 1s, In 3d, Ga 2p or Zn 2p shell and out of the cell, while the valence electrons relax, without spin, and the atoms and the other core electrons are held. That cost less the 1s level's depth is set against its mean over eight O, or two atoms of that metal, drawn at random from the perfect cell, and the difference is added to the initial-state shift. A defect's cell is aligned with the perfect one on the levels of the half of the atoms that lie furthest from the defect. The atoms described are any hydroxyl's O, the nearest metal to any H on metal and, where electrons are trapped, the nearby metal or pair of metals whose spheres gain most s electrons in r²SCAN. Beside an H, those must also match the metals that hold the electrons in our DFT code. If that leaves no O or no metal, the most changed one is added, which is that within 4 Å whose 1s level the defect moves most, up or down. In, Ga and Zn count as bonded to O within 2.65, 2.35 and 2.5 Å, and to H within 2.45, 2.2 and 2.25, and H to O within 1.3.", "film's_making": "The film is modelled by 8 cubic, periodic and stoichiometric cells of 180 atoms, with no surface and no hydrogen of their own. A learned potential cooled each from a melt, at 10 K/ps from 1,900 to 700 K, at no pressure. r²SCAN relaxed the cells to zero pressure, though a cube keeps a shear stress of about 1 GPa, and aged them: it put a vacancy (neutral, and +2) or a proton at each O, or a hydride beside each metal atom, relaxed, undid that and relaxed again, and kept any form that was over 0.04 eV lower with no O–O or metal–metal bond. A wider search can still find lower ones. A sputtered or ALD film isn't made so, and its structure may differ.", "known_errors": "An initial-state shift can have the wrong sign beside a defect: in our first 450 or so defects, r²SCAN's hole added 0.4 to 1.0 eV at a hydroxyl, and took 0.3 to 1.0 eV from a metal with trapped electrons, 0.2 ± 0.1 from a hydride's metal and 0.1 ± 0.2 from an O beside a vacancy. Beside a charged defect that was alone, with no free carriers, the shifts would be roughly 0.2 eV higher for each positive charge and lower for each negative one, which can be 100% of them, and that isn't added. The few drawn atoms leave the zero of the shifts with a hole unsure by about 0.04 eV, or 8% of a shift of 0.5 eV. In five defects' cells, a cutoff of 600 eV or four k-points moved r²SCAN's shifts by at most 0.01 eV, or 2% of their mean size. Between gases, such shifts were within about 5% of those of PySCF with all electrons, though each metal had only two or three gases. No larger cell was tried, and no second code has repeated a film.", "lab_check": "Against hydroxyls' measured O 1s shifts in eight crystalline hydroxides and oxyhydroxides, r²SCAN's were 14% (0.16 eV) off on average, mostly too small, which passes our bar of 25%. LAK's and HSE06's were 12% off. In amorphous InGaZnO₄, ZnGa₂O₄ and ZnAl₂O₄, seven separations of O 1s from a metal's line, less the same in that metal's own oxide, were 92% (0.23 eV) off in r²SCAN, which misses that bar, though the sources themselves scatter by 0.1 to 0.3 eV. The shifts of metal–metal bonds in GaSe and InSe had the right sign and were 33% too small, but are too few for a test. No shift at a vacancy or a hydride was checked.", "series": "XPS shifts: added H atoms in amorphous In–Ga oxide (In:Ga = 1:2)", "cell": {"name": "cell 2, site 166", "atoms_with_no_defect": "In24 Ga48 O108", "side_Å": 13.1, "film's_density_g/cm³": 5.82}, "charge": "+1", "hydrogen_is": "a hydroxyl", "atoms_within_4_Å_of_the_defect_or_described_below,_by_their_numbers_in_this_cell,_xyz_in_Å": "H 180: 0.00 0.00 0.00; O 113: 0.78 0.55 0.14; Ga 48: 0.34 2.10 1.27; Ga 55: 1.30 1.51 -1.53; O 76: 0.49 -1.42 2.04; O 152: 0.05 -1.93 -1.68; Ga 24: 2.15 -1.09 1.29; O 95: -0.56 1.61 -2.24; O 123: -2.79 0.04 0.59; O 88: -1.48 2.14 1.52; O 165: 2.72 -1.29 -0.48; O 166: 0.40 3.04 -0.48; O 143: 1.07 1.19 2.81; O 119: 1.82 0.08 -2.71; O 115: -1.56 -2.89 0.37; Ga 27: -2.88 -1.69 -0.06; Ga 44: 0.08 -3.46 -0.62; Ga 68: 1.99 -1.76 -2.34; Ga 64: 0.36 -0.33 3.53; Ga 47: -2.66 0.75 2.34; O 107: 3.08 1.77 -0.70; Ga 70: -1.36 -2.06 -2.85; Ga 40: -0.49 -3.17 2.05; O 121: -1.45 -0.03 3.62; O 80: 0.93 -3.75 0.94", "atoms": [{"line": "O 1s of atom 113", "is": "a hydroxyl's O", "neighbours_(and_how_many_O_each_metal_has)": "Ga at 1.97 Å (5 O), Ga at 1.99 Å (6 O); H at 0.970 Å", "from_the_defect_Å": 0.97, "in_the_perfect_film": "Ga at 1.86 Å (5 O), Ga at 1.89 Å (6 O), Ga at 1.94 Å (5 O)", "moved_from_there_Å": 0.26, "initial-state_shift_in_r²SCAN_eV": 0.85, "of_which_the_change_from_the_perfect_film_eV": 1.49, "shift_with_the_hole_eV": {"r²SCAN": 1.61, "LAK": 1.72, "HSE06": 1.61}}, {"line": "Ga 2p of atom 48", "is": "the most changed metal within 4 Å", "neighbours": "O at 1.84, 1.93, 1.94, 1.97 and 1.99 Å; nearest metal Ga at 3.02 Å", "from_the_defect_Å": 2.48, "in_the_perfect_film": "O at 1.85, 1.86, 1.96, 1.96 and 2.03 Å; nearest metal Ga at 2.93 Å", "moved_from_there_Å": 0.1, "initial-state_shift_in_r²SCAN_eV": 0.15, "of_which_the_change_from_the_perfect_film_eV": 0.45, "shift_with_the_hole_eV": {"r²SCAN": 0.23, "LAK": 0.2, "HSE06": 0.23}}], "other_atoms_within_4_Å": {"columns": "the atom (and its neighbours), its distance from the defect in Å, its initial-state shift in r²SCAN, and the change in that from the perfect film, in eV", "rows": ["Ga 55 (6 O) 2.51 0.00 0.12", "O 76 (Ga3) 2.53 -0.06 0.34", "O 152 (Ga3) 2.56 0.01 0.15", "Ga 24 (4 O, was 5 O) 2.73 0.36 0.35", "O 95 (Ga3) 2.82 -0.05 0.12", "O 123 (Ga3) 2.86 -0.26 0.05", "O 88 (Ga3) 3.01 0.12 0.08", "O 165 (In2Ga2) 3.05 0.06 0.19", "O 166 (Ga4) 3.10 0.12 0.17", "O 143 (InGa2) 3.24 0.07 0.23", "O 119 (InGa2) 3.27 -0.09 0.11", "O 115 (Ga3) 3.30 -0.14 0.03", "Ga 27 (4 O) 3.34 0.40 0.03", "Ga 44 (5 O) 3.52 -0.15 0.06", "Ga 68 (6 O) 3.54 -0.27 0.14", "Ga 64 (4 O) 3.56 -0.22 0.21", "Ga 47 (5 O) 3.62 0.05 0.04", "O 107 (InGa2) 3.62 -0.10 0.10", "Ga 70 (4 O) 3.77 -0.10 0.06", "Ga 40 (6 O) 3.81 -0.33 0.07", "O 121 (Ga3) 3.90 0.35 0.11", "O 80 (InGa2) 3.98 -0.57 0.09"]}, "initial-state_shifts_in_r²SCAN_of_the_cell's_107_O_other_than_a_hydroxyl's": {"mean_change_from_the_perfect_film_of_the_13_within_4_Å_eV": 0.14, "greatest_eV": {"here": 0.83, "at_the_same_sites_in_the_perfect_film": 0.82}, "number_over_+0.8_eV": {"here": 2, "at_the_same_sites_in_the_perfect_film": 1}}, "rough_addition_to_the_shifts_beside_the_defect_if_it_were_alone,_with_no_background_or_free_carriers,_as_a_point_charge_in_the_film's_calculated_static_permittivity_eV": 0.2, "mean_seconds_for_one_hole_on_16_vCPUs,_with_the_last_two_starting_from_r²SCAN's_orbitals": {"the start in PBEsol": 236, "r²SCAN": 356, "LAK": 420, "HSE06": 2568}, "run_times": ["r²SCAN ground state, with core levels and field gradients, in VASP, 2 runs (180 to 181 atoms): 780 to 828 s each on 16 vCPUs (AMD EPYC).", "single points with a core hole in r²SCAN, then LAK, then HSE06, in VASP, 2 runs (181 atoms): 3,171 to 3,990 s each on 16 vCPUs (AMD EPYC, Intel Xeon).", "LAK ground state, with core levels and field gradients, in VASP (181 atoms): 1,042 s on 16 vCPUs (AMD EPYC).", "HSE06 ground state, with core levels and field gradients, in VASP (181 atoms): 3,779 s on 16 vCPUs (Intel Xeon)."]}